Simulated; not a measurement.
{"formula": "Ca7CoN6", "space_group": "Pbcn", "property": "orbital make-up of the electronic states", "method": {"name": "r²SCAN, with Löwdin's projections of the states", "program": "our DFT code", "known_error": "In our tests on 61 crystals, our DFT code and VASP agreed within 0.05 eV on a centre and 1 point on a share nine times in ten, but another choice of orbitals often changes a share by 10 to 60% of itself, and typically moves a centre by 0.1 eV, or by 0.3 for an early metal's d and 0.7 for a metal's p."}, "notes": ["Our DFT code projects the states on free atoms' orbitals, made orthogonal by Löwdin's method, and our own script averages over energy, so counts and shares are approximate.", "A shell's centre is the mean energy of the middle 80% of its filled states, over all its element's atoms, and its marks are the means around their 10% and 90% points. Its count includes its share of the bonds, so a formally empty shell has one too.", "What a shell has below the lowest energy that is counted, as in the 2s bands of N, O and F, is left out, so its count can be short.", "Energies are from the valence-band top, and states are counted down to −12 eV. A shell may have gaps between its marks, so its centre is a mean and needn't be a level. Weight in a distant band can pull a mark far out, and the centre too.", "The shares of the highest filled and the lowest empty state are means over any states that are degenerate with them. Those within 0.3 eV can differ, since a flatter band nearby can outweigh that state.", "The rest of the states lies in shells that aren't named, such as most elements' outer s, or in no orbital, as between the atoms. Most metals' empty p shells aren't projected on, so their neighbours' counts and shares take in part of that weight.", "The empty d shell of Ca is projected on for the shares, and not for the counts.", "The d shell of Ca is wide enough to take in part of the neighbours' states, so its weight in the filled states can be too high.", "The remaining notes are on the crystal's structure and ground state.", "r²SCAN can choose the wrong magnetic order, or give one to a crystal that really has none."], "caution": "The crystal's structure or ground state is in some doubt; see the notes after the results.", "structure": {"cell": {"a": 10.787, "b": 6.153, "c": 12.994}, "sites": [["Ca", "4c", 0, 0.0643, 0.25], ["Ca", "8d", 0.039, 0.2298, 0.5262], ["Ca", "8d", 0.1997, 0.3975, 0.1189], ["Ca", "8d", 0.2284, 0.3581, 0.8739], ["Co", "4c", 0, 0.5721, 0.25], ["N", "8d", 0.0482, 0.3923, 0.3602], ["N", "8d", 0.1342, 0.2473, 0.7095], ["N", "8d", 0.1663, 0.0962, 0.9963]], "relaxed_in": "r²SCAN", "starting_structure": "a calculated one from the Materials Project"}, "values": {"filled_shells": {"Co 3d": {"electrons_per_atom": 7.0, "centre_eV": -4.04, "lower_mark_eV": -5.3, "upper_mark_eV": -1.0}, "N 2p": {"electrons_per_atom": 4.7, "centre_eV": -1.79, "lower_mark_eV": -3.5, "upper_mark_eV": -0.6}}, "shares_within_0.3_eV_of_the_valence_band_top_percent": {"N 2p": 66, "Co 3d": 17, "Ca 3d": 11, "the rest": 5}, "shares_within_0.3_eV_of_the_conduction_band_bottom_percent": {"Co 3d": 56, "N 2p": 25, "Ca 3d": 14, "the rest": 5}, "shares_of_the_highest_filled_state_percent": {"N 2p": 69, "Co 3d": 17, "Ca 3d": 10, "the rest": 4}, "shares_of_the_lowest_empty_state_percent": {"Co 3d": 58, "N 2p": 18, "Ca 3d": 15, "the rest": 9}}, "ground_state": {"method": "r²SCAN", "program": "our DFT code", "energy_above_hull_meV_per_atom": 74, "magnetic_order": "antiferromagnetic"}, "notes_on_the_results": {"notes": ["The remaining notes are on the crystal's structure and ground state.", "Without a U, the gap in r²SCAN of a compound with moments on an open d shell can be several times too narrow."]}, "run_times": {"this_property": ["Our DFT code, r²SCAN single point with density of states, 2 runs (56 atoms, 45 k-points, 270-point k-mesh for the density of states, spin-polarised): 7.8 to 8.8 min each on 16 vCPUs.", "Of these, the runs added for the analysis of the shells (methods run: r²SCAN) used 2.1 vCPU-hours.", "Of these, the runs added for the analysis of the band edges (methods run: r²SCAN) used 2.4 vCPU-hours.", "A calculation may also rest on runs that weren't added for it."]}}